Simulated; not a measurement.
{"formula": "AlP", "crystal": "AlP", "space_group": "F-43m", "property": "how much a point defect lowers the lattice thermal conductivity", "of": {"defect": "Cu between the atoms", "charge": 1, "unpaired_electrons": 0, "masses_amu": {"Cu": 63.5}, "1e20_per_cm3_as_percent_of_the_atoms": 0.2}, "series": ["Defects between the atoms in AlP, at a charge of +1, as scatterers of heat", "Cu between the atoms in AlP, at each charge, as a scatterer of heat", "Cu between the atoms in different crystals, at a charge of +1, as a scatterer of heat"], "method": {"programs": "VASP 6.6.1 for the forces, phono3py 4.13 for three-phonon scattering and the Boltzmann equation, FourPhonon 1.3 for four-phonon scattering, and our own scripts for the sum over the three lowest branches, isotope scattering (by Tamura's formula), relaxations, force constants and T-matrix", "steps": ["The defect's spin and starting structure were taken from a separate search of ours in VASP, among several structures. By that search's energies in r²SCAN, set against HSE06's band edges, this is its stable charge for Fermi levels from 0 to 2.23 eV above the valence-band top, in a gap of 2.28 eV.", "It was relaxed in r²SCAN in supercells of 64 and 216 sites, and from r²SCAN's structure in HSE06 and in PBEsol in 64, each at that method's own lattice constants, in a uniform background charge. Since one k-point can distort a defect in the small supercell, r²SCAN relaxed it there with 4 symmetric ones, and the force that one alone then leaves was taken out of the other two methods' relaxations. Its distances and stretching constants are given for the large supercell in r²SCAN, and for the small one in the other two.", "In each of those, force constants were calculated for the guest and its first neighbours, and for any far-moved or spin-bearing atoms and their neighbours, by moves of ±0.02 Å, with symmetry used for equivalent atoms. HSE06 and PBEsol take the change from the small supercell to the large one from r²SCAN. Further out, to about 11 Å, the change in the force constants comes from the defect's strain and the pure crystal's third-order constants.", "Each phonon's rate of scattering is the T-matrix's, which holds to all orders for one defect in an endless crystal (after Mingo and others, 2010). It's averaged over the defect's orientations, multiplied by the concentration, and added to the phonon's other rates. A rate that is given for a frequency is a weighted mean over the phonons within about 12% of it, each scaled to it as the fourth power (or within about 20% and as the square, for the pure crystal's). So near a sharp resonance it can be far from the rate at that very frequency. Mass and bonds interfere, so their separate parts don't add up to the whole. A resonance here is a frequency at which one scattering channel's phase shift rises through an odd multiple of π/2, where that channel scatters as strongly as it can. It may be sharp or very broad, and is counted only if the shift goes on by at least 0.1π before it falls back. The shifts are found with the crystal's spectrum smoothed over about 0.2% of its highest frequency, so a resonance that needs a sharper feature of that spectrum, such as a flat band's edge, isn't counted. In 200 tests on coarser grids of frequencies and wavevectors, 96% gave the same result within 3%. In the others the lowest resonance moved by up to 60%, or was found on only one grid.", "The pure crystal was relaxed in each method, at 0 K and with no thermal expansion. HSE06's was relaxed in r²SCAN with the hybrid's change in the forces and stress added, as found in a supercell of 64 atoms.", "Its harmonic force constants come from moving each atom by ±0.02 Å, in r²SCAN in a supercell of 216 atoms. HSE06's and PBEsol's are those, plus the method's own difference from r²SCAN in 64 atoms. Each supercell has one k-point, away from Γ, and a cutoff of 420 eV. The dipoles' long-range part has VASP's Born charges in PBEsol, and the electronic permittivity in r²SCAN from our DFT code. It's multiplied by 1.00 in HSE06 and 0.90 in PBEsol, as fitted to their distant force constants.", "Its third- and fourth-order constants were fitted to the forces in small, randomly shaken supercells, in r²SCAN and in PBEsol. HSE06 has no fit of its own. It takes r²SCAN's, with the third order multiplied by 1.00, the ratio of the two methods' cubic forces in one shaken supercell.", "The conductivity is the lattice's alone, with three-phonon, four-phonon and natural isotope scattering, and is a mean over directions unless one is named. Relaxation times were summed over a mesh of 29,791 wavevectors, except in the three lowest branches, which our own script summed over 6,000 distinct ones that crowd towards Γ. There the three- and four-phonon rates are interpolated, with the three-phonon ones near Γ calculated on meshes two and four times as fine. For longer waves than were calculated, both are taken to fall as the square of the frequency. What the full solution of the Boltzmann equation adds to the relaxation times' result was taken from a mesh of 9,261 wavevectors, and the tunnelling between branches was added."], "known_error": "This method missed our pass mark against measurements at 300 K. For 11 impurities that give few free carriers, r²SCAN's added thermal resistivity is typically off by a factor of 1.6, either way, where the mark was 1.5. The worst three are off by 2.5 to 3, and the conductivity itself typically by 22%. Of 21 pairs of their samples that differ clearly, 15 are in the right order. A twelfth impurity gave no result. No interstitial is in that check. It's much worse for dopants that give free carriers. For five in Si, 3C-SiC and GaN, the measured added resistivity is typically four times r²SCAN's, and can be far more, probably because the carriers' own scattering is left out. So these values aren't those of a crystal with that many free carriers. The change in the force constants is cut off beyond the nearest atoms, in every method alike. Against r²SCAN's own forces for a frozen sound wave, on ten dopants, that put the bonds' part of the scattering off by about 10% in the middle of the acoustic band, and by a typical factor of 1.5 (2.7 at worst) at the lowest frequencies tested, either way. Against published calculations of 12 defects, r²SCAN's added resistivity is within 40% for nine. For three shallow dopants it's about two to four times smaller than theirs, which we haven't explained."}, "results": {"r²SCAN": {"mean_conductivity_at_300_K_without_free_carriers_W_per_m_K": {"pure": 107, "1e17 per cm³": 107, "1e18 per cm³": 103, "1e19 per cm³": 86.8, "1e20 per cm³": 49.5, "1e21 per cm³": 19.1}, "defects_per_cm3_that_lower_it_by": {"a tenth": 3.5e+18, "half": 7.9e+19}, "with_1e20_defects_per_cm3": {"fall_at_300_K_percent": 54, "added_thermal_resistivity_at_300_K_m_K_per_kW": 11, "conductivity_at_300_K_with_part_of_the_scattering_W_per_m_K": {"the change of the bonds alone, as if the guest had no mass": 86.8}, "other_conductivities_W_per_m_K": {"at 200 K": {"pure": 195, "with_defects": 69.8}, "at 400 K": {"pure": 73.8, "with_defects": 39.2}, "at 600 K": {"pure": 44.3, "with_defects": 27.7}, "with boundaries that limit free paths to 20 nm, at 300 K": {"pure": 14.5, "with_defects": 11.2}, "with boundaries that limit free paths to 100 nm, at 300 K": {"pure": 37.5, "with_defects": 22.0}, "with boundaries that limit free paths to 1000 nm, at 300 K": {"pure": 76.3, "with_defects": 34.1}}, "below_which_half_of_the_heat_is_carried_by_relaxation_times_at_300_K": {"frequency_THz": {"pure": 3.4}, "free_path_nm": {"pure": 190}}, "mean_scattering_rates_of_phonons_at_300_K_per_ns": {"1 THz": {"by_the_defects": 0.27, "by_their_bonds_alone": 0.0059, "in_the_pure_crystal": 2.7}, "1.5 THz": {"by_the_defects": 2.7, "by_their_bonds_alone": 0.042, "in_the_pure_crystal": 5.5}, "2 THz": {"by_the_defects": 37, "by_their_bonds_alone": 0.2, "in_the_pure_crystal": 6.9}, "3 THz": {"by_the_defects": 68, "by_their_bonds_alone": 4.3, "in_the_pure_crystal": 25}, "4 THz": {"by_the_defects": 74, "by_their_bonds_alone": 25, "in_the_pure_crystal": 40}, "6 THz": {"by_the_defects": 57, "by_their_bonds_alone": 37, "in_the_pure_crystal": 56}}}, "lowest_resonance": {"frequency_THz": 2.4}, "the_guest's_neighbours": [{"to": "4 P", "distance_Å": 2.39, "stretching_constant_eV_per_Å2": 2.6}, {"to": "6 Al", "distance_Å": 2.8, "stretching_constant_eV_per_Å2": 0.9}], "principal_stiffnesses_against_moving_that_atom_alone_eV_per_Å2": {"Cu": [3.0, 3.0, 3.0]}}, "HSE06": {"mean_conductivity_at_300_K_without_free_carriers_W_per_m_K": {"pure": 107, "1e17 per cm³": 106, "1e18 per cm³": 103, "1e19 per cm³": 85.6, "1e20 per cm³": 48.1, "1e21 per cm³": 19.1}, "defects_per_cm3_that_lower_it_by": {"a tenth": 3.4e+18, "half": 7.4e+19}, "with_1e20_defects_per_cm3": {"fall_at_300_K_percent": 55, "added_thermal_resistivity_at_300_K_m_K_per_kW": 11, "conductivity_at_300_K_with_part_of_the_scattering_W_per_m_K": {"the change of the bonds alone, as if the guest had no mass": 85.8}, "other_conductivities_W_per_m_K": {"at 200 K": {"pure": 194, "with_defects": 68.1}, "at 400 K": {"pure": 73.2, "with_defects": 38.0}, "at 600 K": {"pure": 44.3, "with_defects": 27.1}, "with boundaries that limit free paths to 20 nm, at 300 K": {"pure": 14.3, "with_defects": 10.8}, "with boundaries that limit free paths to 100 nm, at 300 K": {"pure": 36.7, "with_defects": 20.8}, "with boundaries that limit free paths to 1000 nm, at 300 K": {"pure": 75.0, "with_defects": 32.3}}, "below_which_half_of_the_heat_is_carried_by_relaxation_times_at_300_K": {"frequency_THz": {"pure": 3.2}, "free_path_nm": {"pure": 220}}, "mean_scattering_rates_of_phonons_at_300_K_per_ns": {"1 THz": {"by_the_defects": 0.27, "by_their_bonds_alone": 0.0067, "in_the_pure_crystal": 2.7}, "1.5 THz": {"by_the_defects": 2.4, "by_their_bonds_alone": 0.049, "in_the_pure_crystal": 5.5}, "2 THz": {"by_the_defects": 25, "by_their_bonds_alone": 0.24, "in_the_pure_crystal": 6.8}, "3 THz": {"by_the_defects": 100, "by_their_bonds_alone": 4.9, "in_the_pure_crystal": 24}, "4 THz": {"by_the_defects": 82, "by_their_bonds_alone": 26, "in_the_pure_crystal": 42}, "6 THz": {"by_the_defects": 69, "by_their_bonds_alone": 47, "in_the_pure_crystal": 55}}}, "lowest_resonance": {"frequency_THz": 2.5}, "the_guest's_neighbours": [{"to": "4 P", "distance_Å": 2.39, "stretching_constant_eV_per_Å2": 2.7}, {"to": "6 Al", "distance_Å": 2.79, "stretching_constant_eV_per_Å2": 1.1}], "principal_stiffnesses_against_moving_that_atom_alone_eV_per_Å2": {"Cu": [3.4, 3.4, 3.4]}}, "PBEsol": {"mean_conductivity_at_300_K_without_free_carriers_W_per_m_K": {"pure": 84.3, "1e17 per cm³": 83.9, "1e18 per cm³": 81.0, "1e19 per cm³": 67.8, "1e20 per cm³": 40.5, "1e21 per cm³": 17.4}, "defects_per_cm3_that_lower_it_by": {"a tenth": 3.4e+18, "half": 8.8e+19}, "with_1e20_defects_per_cm3": {"fall_at_300_K_percent": 52, "added_thermal_resistivity_at_300_K_m_K_per_kW": 13, "conductivity_at_300_K_with_part_of_the_scattering_W_per_m_K": {"the change of the bonds alone, as if the guest had no mass": 71.6}, "other_conductivities_W_per_m_K": {"at 200 K": {"pure": 153, "with_defects": 58.7}, "at 400 K": {"pure": 57.6, "with_defects": 31.5}, "at 600 K": {"pure": 34.6, "with_defects": 22.0}, "with boundaries that limit free paths to 20 nm, at 300 K": {"pure": 12.0, "with_defects": 9.16}, "with boundaries that limit free paths to 100 nm, at 300 K": {"pure": 28.6, "with_defects": 16.9}, "with boundaries that limit free paths to 1000 nm, at 300 K": {"pure": 57.2, "with_defects": 26.3}}, "below_which_half_of_the_heat_is_carried_by_relaxation_times_at_300_K": {"frequency_THz": {"pure": 2.6}, "free_path_nm": {"pure": 310}}, "mean_scattering_rates_of_phonons_at_300_K_per_ns": {"1 THz": {"by_the_defects": 0.34, "by_their_bonds_alone": 0.0068, "in_the_pure_crystal": 3.0}, "1.5 THz": {"by_the_defects": 3.4, "by_their_bonds_alone": 0.057, "in_the_pure_crystal": 6.0}, "2 THz": {"by_the_defects": 46, "by_their_bonds_alone": 0.34, "in_the_pure_crystal": 7.8}, "3 THz": {"by_the_defects": 78, "by_their_bonds_alone": 18, "in_the_pure_crystal": 37}, "4 THz": {"by_the_defects": 80, "by_their_bonds_alone": 35, "in_the_pure_crystal": 71}, "6 THz": {"by_the_defects": 81, "by_their_bonds_alone": 58, "in_the_pure_crystal": 87}}}, "lowest_resonance": {"frequency_THz": 2.4}, "the_guest's_neighbours": [{"to": "4 P", "distance_Å": 2.39, "stretching_constant_eV_per_Å2": 2.6}, {"to": "6 Al", "distance_Å": 2.79, "stretching_constant_eV_per_Å2": 1.0}], "principal_stiffnesses_against_moving_that_atom_alone_eV_per_Å2": {"Cu": [3.2, 3.2, 3.2]}}}, "agreement": "At 300 K, 1e20 of these defects per cm³ lower the mean conductivity by 54% in r²SCAN, 55% in HSE06 and 52% in PBEsol. So the methods agree closely on the added resistivity, whose largest value is 1.18 times the smallest. The lowest resonance is at 2.4 THz in r²SCAN, 2.5 THz in HSE06 and 2.4 THz in PBEsol.", "structure": {"host": {"cell_in_Å": {"r²SCAN": {"a": 5.473}, "HSE06": {"a": 5.47}, "PBEsol": {"a": 5.471}}, "sites_in_r²SCAN": [["Al", "4a", 0.0, 0.0, 0.0], ["P", "4c", 0.25, 0.25, 0.25]], "starting_structure": "a measured one from the Crystallography Open Database"}, "the_guest's_place_in_r²SCAN_as_fractions_of_the_cell": [0.001, 0.001, 0.5], "nearby_atoms_in_r²SCAN_in_Å_from_the_guest_with_x_along_a_and_y_in_the_plane_of_a_and_b": [["Cu", 0.0, 0.0, 0.0], ["P", 1.38, 1.38, -1.38], ["P", -1.38, 1.37, 1.38], ["P", 1.37, -1.38, 1.38], ["P", -1.38, -1.38, -1.37], ["Al", 0.0, 2.79, 0.0], ["Al", 2.79, 0.0, 0.0], ["Al", 0.0, 0.0, -2.79], ["Al", 0.0, 0.0, 2.8], ["Al", -2.8, 0.0, 0.0], ["Al", 0.0, -2.8, 0.0]]}, "notes": {"on all the methods": ["These values are for this defect alone, spread at random, with no clusters or precipitates. The higher concentrations may be far more than the crystal can dissolve.", "A charged defect comes with free carriers or with other defects that balance its charge, and their own scattering is left out, as is any heat that carriers conduct. For a shallow dopant, the free carriers can scatter more than the dopant does.", "The charge's pull on the ions is included only within the supercell. In 16 tests in r²SCAN, carrying it on to 11 Å by Coulomb's law typically raised the added resistivity by about 10% (from −4 to +21%), so it's probably a little low here, unless other charges screen that pull. The rates at the lowest frequencies typically rose by half, and at most nearly threefold, while some others fell. In 56 more tests it moved the lowest resonance by over 10% in about a tenth, and at most by a factor of two.", "Spin–orbit coupling is left out.", "In r²SCAN, the added resistivity at 1e20 per cm³ changes by 0.15% without the finest mesh of wavevectors, by relaxation times.", "The pure crystal's own force constants and scattering rates were calculated once beforehand, in 86 core-hours, which the runs below leave out.", "VASP prints its BRMIX warning once in a charged cell's first, rough run, since that starts from neutral atoms' density. That one is harmless."]}, "run_times": ["r²SCAN relaxation in VASP, 2 runs (65 to 217 atoms): 845 to 1,660 s each on 32 vCPUs (AMD EPYC, Intel Xeon).", "r²SCAN relaxation in VASP (65 atoms): 275 s on 16 vCPUs (AMD EPYC).", "r²SCAN force constants in VASP (65 atoms): 869 s on 16 vCPUs (AMD EPYC).", "the change in the force constants, and the supercell's stability, 4 runs: 2 s each on 4 vCPUs (AMD EPYC).", "r²SCAN force constants in VASP, 3 runs (217 atoms): 1,173 to 2,229 s each on 32 vCPUs (AMD EPYC, Intel Xeon).", "the T-matrix, and the Boltzmann equation in phono3py, 3 runs: 325 to 353 s each on 16 vCPUs (AMD EPYC, Intel Xeon).", "the scattering's phase shifts, for any resonances, 3 runs: 81 to 89 s each on 16 vCPUs (AMD EPYC).", "HSE06 relaxation in VASP (65 atoms): 326 s on 16 vCPUs (AMD EPYC).", "HSE06 force constants in VASP (65 atoms): 1,227 s on 16 vCPUs (Intel Xeon).", "PBEsol relaxation in VASP (65 atoms): 64 s on 16 vCPUs (AMD EPYC).", "PBEsol force constants in VASP (65 atoms): 255 s on 16 vCPUs (AMD EPYC)."]}